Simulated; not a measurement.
{"formula": "BaWO4", "space_group": "I4_1/a", "property": "how the gap and the moments change with volume and pressure", "method": {"name": "a calculation under pressure, starting from the crystal as relaxed in LAK", "program": "VASP 6.6.1", "run_in": "LAK", "as_run": ["VASP calculated the response to pressure, in LAK."], "in_general": "The crystal is held at 2% less and more volume, or 1% if its gap is narrow, with its shape and atoms relaxed, in the ground state's own method and magnetic order. The gap is that method's own, and not a hybrid's. No slope counts where the two sides differ widely, as when another band edge or spin state takes over. Our DFT code or VASP gives each cell's forces, stress, moments and levels. Our DFT code relaxes the atoms, and our own scripts do so for VASP, whose stress they correct for its cutoff. They also choose the cells and take differences."}, "values": {"gap's_slope_with_the_logarithm_of_the_volume_in_eV": -0.26, "gap's_slope_with_pressure_in_meV_per_GPa": 3.8, "least_direct_gap's_slope_with_the_logarithm_of_the_volume_in_eV": -0.66, "growth_of_the_moments_for_1%_more_volume_in_%": null, "bulk_modulus_under_hydrostatic_pressure_in_GPa": 67}, "structure": {"origin_choice": 2, "cell": {"a": 5.675, "c": 12.757}, "sites": [["Ba", "4a", 0, 0.25, 0.125], ["W", "4b", 0, 0.25, 0.625], ["O", "16f", 0.125, 0.0201, 0.7033]], "relaxed_in": "LAK", "starting_structure": "a calculated one from the Materials Project"}, "notes_on_the_results": {"notes": ["VASP calculated the response to pressure, in LAK.", "Under pressure: with 2% less and more volume (steps of 0.02 in ln V), and the shape and atoms relaxed, the pressure changes by +1.40 and −1.29 GPa, which is a bulk modulus of 67.2 GPa. Each 1% of volume changes a by 0.28% and c by 0.45%.", "The LAK gap changes by +3 meV when squeezed and by −7 meV when stretched, so dE/d ln V is −0.26 eV and dE/dP is 3.8 meV per GPa.", "The least direct gap changes by +12 meV when squeezed and by −14 meV when stretched, so its dE/d ln V is −0.66 eV and its dE/dP is 9.9 meV per GPa."]}, "run_times": {"this_calculation": ["The learned potential PET-OMat, finite-difference Hessian to precondition DFT's relaxation, 5 runs (12 atoms): 9 to 11 s each on 4 vCPUs (AMD EPYC), summing to 50 s.", "VASP, LAK relaxation in a fixed cell, 5 runs (12 atoms, 200 k-points): from 4.5 min (3 steps) to 10 min (5 steps) on 16 vCPUs (AMD EPYC), summing to 30 min.", "VASP, LAK single point with band energies, 3 runs (12 atoms, 4×4×4 k-mesh, bands at 44 k-points): 4.7 to 5.1 min each on 4 vCPUs (Intel Xeon), summing to 14 min.", "Together these used 9.0 vCPU-hours."]}}